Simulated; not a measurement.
{"formula": "NiC6N2H4Br2", "space_group": "Pmc2_1", "property": "magnetic ordering temperature, exchange couplings and magnons", "method": {"name": "r²SCAN+rVV10 fit to collinear orders' energies, with a classical Monte Carlo", "program": "The DFT code and UppASD 6.0.2", "known_error": "On insulators in our tests, it came within a quarter of the measured ordering temperature for 8 of 17, and was mostly too high."}, "notes": ["These values belong to the calculated collinear order, which may well not be the real one, and another order would have others.", "The couplings are from the energies of collinear orders, with the relaxed crystal held. 10 runs were made, in cells of up to 60 atoms. The k-meshes have 12 to 24 points.", "The Curie–Weiss temperature is much rougher than an ordering temperature, and can have the wrong sign where couplings compete.", "A coupling's neighbours are the number of such pairs that an atom of its first site has, on average.", "With the same couplings, quantum spins S would have mean-field and Curie–Weiss temperatures (S + 1)/S times as large as these classical ones.", "For Cr, Mn, Fe and Ni, r²SCAN's couplings are about 1.2 to 2.2 times too strong (judging by Alaei et al., arXiv:2504.15764). Classical spins order too low, which partly hides that in the temperature.", "The remaining notes are on the crystal's structure and ground state.", "Without a U, the gap in r²SCAN+rVV10 of a compound with moments on an open d shell can be several times too narrow.", "r²SCAN+rVV10 can choose the wrong magnetic order, or give one to a crystal that really has none."], "caution": "Some of these results are doubtful; see the notes after them.", "structure": {"cell": {"a": 3.682, "b": 7.131, "c": 15.83}, "sites": [["Ni", "2a", 0, 0.101, 0], ["C", "2a", 0, 0.1426, 0.3364], ["C", "2a", 0, 0.1591, 0.1841], ["C", "2a", 0, 0.2517, 0.2617], ["C", "2a", 0, 0.4394, 0.1123], ["C", "2a", 0, 0.448, 0.2637], ["C", "2a", 0, 0.459, 0.6872], ["N", "2a", 0, 0.0492, 0.3958], ["N", "2a", 0, 0.2512, 0.1108], ["H", "2a", 0, 0.0078, 0.1807], ["H", "2a", 0, 0.3077, 0.684], ["H", "2a", 0, 0.4772, 0.8233], ["H", "2a", 0, 0.4906, 0.5517], ["Br", "2b", 0.5, 0.1172, 0.5569], ["Br", "2b", 0.5, 0.311, 0.9386]], "relaxed_in": "r²SCAN+rVV10", "starting_structure": "a measured one from the Crystallography Open Database"}, "values": {"curie_temperature_K": 6.5, "mean_field_temperature_K": 44, "curie_weiss_temperature_K": 44, "model_keeps_the_order": true, "magnon_bandwidth_meV": 23, "mean_spins_with_what_they_induce_μB": {"Ni": 2.0}, "chief_couplings": [{"pair": "Ni–Ni", "distance_Å": 3.68, "neighbours": 2, "J_meV": 5.5}, {"pair": "Ni–Ni", "distance_Å": 8.05, "neighbours": 2, "J_meV": 0.17}]}, "ground_state": {"method": "r²SCAN+rVV10", "program": "dft", "energy_above_hull_meV_per_atom": 246, "magnetic_order": "ferromagnetic", "kind_of_order_is_decided_in_this_method": false}, "notes_on_the_results": {"notes": ["They are fitted to E = −Σ J e·e over pairs of unit vectors, so a positive J favours parallel spins. There are 3 couplings, out to 8.0 Å, which take in those of longer bonds. Of the couplings, 1 is too small to tell from none, and taken as none. The fit has no separate term for one bond within that reach. The fit misses the energies by 0.04 meV per spin, where those energies span 11 meV per spin.", "All of one atom's couplings add up to: Ni +11.4 meV.", "In the model this order is stable against every small turn, so no spiral, canting or other order lies lower.", "In one direction its order has next to no stiffness, since its layers or chains are hardly coupled or since couplings cancel, and a lone layer or chain of such spins never quite orders. So the Monte Carlo's figure is only an estimate: the temperature at which the order spreads across the finite sample that was simulated, or across one of its layers. Whether and where the real crystal orders would depend on its anisotropy and on quantum fluctuations, which are left out.", "The magnons are from linear spin-wave theory without anisotropy, and some spins twist almost freely, at least in one direction, so no stiffness is given for the long waves.", "The remaining notes are on the crystal's structure and ground state.", "The magnetic order is undecided, since the lowest states are too close to rank with confidence."]}, "run_times": {"this_property": ["r²SCAN+rVV10 single point, 10 runs (spin-polarised): from 13 s (30 atoms, 24 k-points) to 37 s (60 atoms, 18 k-points) on 16 vCPUs (AMD EPYC), summing to 4.2 min.", "UppASD, classical Heisenberg Monte Carlo temperature scan with the model's ground state and spin waves (2 spins and 4 couplings per cell, supercells of some thousands of spins): 27 s on 16 vCPUs (Intel Xeon).", "Together these used 74 vCPU-minutes."]}}